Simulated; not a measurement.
{"formula": "HgB4O7", "space_group": "Pmn2_1", "property": "Bader charges", "method": {"name": "r²SCAN, with Bader's analysis of the density", "program": "our DFT code", "known_error": "In our tests on over 100 crystals, our DFT code's and VASP's mean charges of an element differed by 0.01 e in the median, and by about 0.3 e at most, in perchlorates, where our DFT code's match a calculation with all the electrons."}, "notes": ["Sites are numbered by element in the order of the structure's list, and are given only where an element's atoms differ by 0.05 e or more.", "A Bader charge is not an oxidation state: in a salt it's usually smaller, and in an alloy it also counts how the atoms share the space.", "Our own script averages the atoms' charges, and gives any maximum of the density on a bond between two like atoms of a non-metal or metalloid to those atoms.", "The values leave out spin–orbit coupling.", "The remaining notes are on the crystal's structure and ground state.", "The measured crystal that matches it was made under high pressure, and may be only metastable at normal pressure.", "A real form can lie above another if it is made at high pressure or temperature. DFT can also misrank two forms, as r²SCAN puts rutile above anatase, and hcp Co above bcc.", "The gap in r²SCAN is typically 20 to 30% too narrow, by our tests."], "values": {"mean_charges_e": {"Hg": 1.25, "B": 2.44, "O": -1.57}, "charges_of_unlike_sites_e": {"O1": -1.57, "O2": -1.56, "O3": -1.54, "O4": -1.62}, "mean_basin_volumes_Å3": {"Hg": 17.2, "B": 1.1, "O": 10.9}}, "structure": {"cell": {"a": 10.678, "b": 4.39, "c": 4.193}, "sites": [["Hg", "2a", 0, 0.1805, 0], ["B", "4b", 0.1204, 0.6734, 0.4933], ["B", "4b", 0.249, 0.8258, 0.9717], ["O", "2a", 0, 0.7742, 0.3846], ["O", "4b", 0.1343, 0.7287, 0.8321], ["O", "4b", 0.1398, 0.3535, 0.4192], ["O", "4b", 0.2227, 0.8646, 0.3283]], "relaxed_in": "r²SCAN", "starting_structure": "a measured one from the Crystallography Open Database"}, "ground_state": {"method": "r²SCAN", "program": "our DFT code", "energy_above_hull_meV_per_atom": 34, "magnetic_order": "none"}, "notes_on_the_results": {"notes": ["The remaining notes are on the crystal's structure and ground state.", "The crystal lies 34 meV per atom above another structure of this formula, one from the Materials Project in space group Pbca."]}, "run_times": {"this_property": ["Our DFT code, r²SCAN single point with Bader charges (24 atoms, 196 k-points): 52 s on 4 vCPUs (AMD EPYC)."]}}